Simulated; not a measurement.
{"formula": "SrAlPuO6", "space_group": "P-31c", "property": "relaxed structure and formation energy", "method": {"name": "r²SCAN+U (U = 1 eV on Pu)", "program": "dft", "known_error": "On 18 oxides and halides of Np and Pu in our tests, each left out of the fit of its elements' energies, it missed measured formation enthalpies by 0.04 eV per atom on average, but, partly against estimated enthalpies, it put some halides 0.05 to 0.27 too low."}, "notes": ["A learned potential took the relaxation's first steps, and DFT finished it. No distortion of lower symmetry was looked for, except any that an order of spins or orbitals brings, so the crystal may be unstable against one.", "The values with spin–orbit coupling rest on a further run, with no atom moved and the spins started along c. All the others leave it out.", "The hull is built from a list of measured and predicted phases of these elements, in the same method. Most of those were relaxed by a learned potential and then loosely by DFT, which in a few left the potential's cell as it was.", "The energies of the metals with a U, and of O₂, F₂ and Cl₂, each have a shift that is fitted to measured formation enthalpies.", "The density takes Pu's mass number as 244.", "The formation energy is relative to fcc Sr (ferromagnetic in r²SCAN, unlike the real metal; the moments lower that metal by about 8 meV per Sr atom), fcc Al, Pu's fitted energy and O₂'s fitted energy.", "Our list of phases has no other structure of this formula, so none was compared.", "The moments on plutonium are the spins alone, without the orbital moment, which opposes the spin and is usually as large or larger. The real moments on plutonium, and their order, may be quite different, or they may vanish.", "Plutonium has no stable isotope, so this crystal is radioactive.", "The formation energy isn't corrected for spin–orbit coupling.", "In our tests on NpO₂ and PuO₂, the gap in r²SCAN+U was 0.9 to 1.4 eV too narrow (against the measured gaps in McCleskey et al., J. Appl. Phys. 113, 013515, 2013).", "With spin–orbit coupling a gap in r²SCAN+U is usually too narrow, so it needn't be nearer the real one than the gap without.", "r²SCAN+U can choose the wrong magnetic order, or give one to a crystal that really has none."], "caution": "Some of these results are doubtful; see the notes after them.", "values": {"formation_energy_eV_per_atom": -2.811, "energy_above_hull_meV_per_atom": 128, "band_gap_eV": 1.89, "gap_is_direct": false, "least_direct_gap_eV": 1.96, "density_g_per_cm3": 5.99, "volume_Å3_per_atom": 14.01, "magnetic_order": "ferromagnetic", "kind_of_order_is_decided_in_this_method": false, "net_moment_μB_per_formula_unit": 1.0, "band_gap_with_spin_orbit_eV": 1.64, "dimensions_of_bonding": 3, "is_polar": false, "nearest_neighbours_Å": {"Al–O": 1.92, "Pu–O": 2.0, "Sr–O": 2.52}, "neighbours": {"Sr": "6 O at 2.52 Å [SrO₆ octahedron, angles 83 to 97°]", "Al": "6 O at 1.92 Å [AlO₆ octahedron, angles 83 to 94°]", "Pu": "6 O at 2.00 Å [PuO₆ octahedron, angles 78 to 95°]", "O": "1 Al at 1.92 Å, 1 Pu at 2.00 Å and 1 Sr at 2.52 Å"}, "shortest_distances_of_other_pairs_Å": {"Al–Pu": 2.99}, "lowest_mixture_of_other_formulas": [{"formula": "SrPuO4", "space_group": "Pbcm", "share_of_atoms": 0.611, "formation_energy_eV_per_atom": -2.991, "structure_is_by_analogy": true}, {"formula": "SrAl12O19", "space_group": "P6_3/mmc", "share_of_atoms": 0.296, "formation_energy_eV_per_atom": -3.409, "structure_is_from": "the Materials Project"}, {"formula": "O2", "share_of_atoms": 0.065}, {"formula": "PuO2", "space_group": "Fm-3m", "share_of_atoms": 0.028, "formation_energy_eV_per_atom": -3.613, "structure_is_from": "the Materials Project"}], "energy_above_that_mixture_meV_per_atom": 128}, "structure": {"cell": {"a": 5.187, "c": 10.821}, "sites": [["Sr", "2b", 0, 0, 0], ["Al", "2c", "1/3", "2/3", 0.25], ["Pu", "2d", "2/3", "1/3", 0.25], ["O", "12i", 0.0121, 0.3764, 0.1509]], "relaxed_in": "r²SCAN+U (U = 1 eV on Pu)", "before_relaxation": {"source": "a calculated one from the Alexandria database", "space_group": "P-31c", "cell": {"a": 5.235, "c": 10.927}, "sites": [["Sr", "2b", 0, 0, 0], ["Al", "2c", "1/3", "2/3", 0.25], ["Pu", "2d", "2/3", "1/3", 0.25], ["O", "12i", 0.0116, 0.3761, 0.1509]]}}, "notes_on_the_results": {"notes": ["The lowest orders that were compared lie within 1 meV per magnetic atom of each other, so in this method the crystal would order only below about 10 K, if at all, unless other pairs of spins couple more strongly.", "Through its 6 O, Sr shares corners with 6 Al and 6 Pu. Through its 6 O, Al shares edges with 3 Pu, and corners with 6 Sr. Through its 6 O, Pu shares edges with 3 Al, and corners with 6 Sr.", "The magnetic order is undecided, since the lowest states are too close to rank with confidence.", "The gap depends on the order: in r²SCAN+U and on the same k-points, another state, with opposed spins and no net moment, has a gap that is 0.06 eV wider.", "Occupations of the f shells' natural orbitals, out of 1 for each spin, with U = 1 eV on Pu: Pu, majority 0.99, 0.53, 0.52 × 2, 0.21 × 2, 0.20 and minority 0.38, 0.35 × 2, 0.18 × 3, 0.02. These 5f orbitals are found without spin–orbit coupling, which would mix them, so the real states are combinations of them.", "The electrons with a U may settle in several states, and this is the lowest that a search found in this cell.", "The band gap is indirect, from Γ to a point near k = (0.35, −0.16, 0.02). Both edges of the gap belong to the majority spin. The least direct gap within one spin lies at Γ. Here k is in the reciprocal axes of the conventional cell."]}, "run_times": {"relaxation_and_ground_state": ["The learned potential PET-OMat, first guess at the structure, which DFT may not use (18 atoms): 14 s on 4 vCPUs (Intel Xeon).", "r²SCAN+U single point, 7 runs: from 10 s (18 atoms, 32 k-points, light settings) to 48 s (18 atoms, 48 k-points, spin-polarised) on 4 vCPUs (Intel Xeon), summing to 3.1 min.", "r²SCAN+U single point, 6 runs (spin-polarised): from 16 s (36 atoms, 16 k-points, light settings) to 46 s (18 atoms, 48 k-points) on 16 vCPUs (Intel Xeon), summing to 2.5 min.", "r²SCAN+U search for the lowest filling of the orbitals, 2 runs (18 atoms, 12 k-points, spin-polarised, light settings): 16 s to 1.7 min each on 4 vCPUs (Intel Xeon).", "r²SCAN+U relaxation (18 atoms, 48 k-points, spin-polarised, 4 steps): 39 s on 16 vCPUs (Intel Xeon).", "r²SCAN+U single point with band energies, 2 runs (18 atoms, 196 k-points, spin-polarised): 14 s (bands at 15 k-points) and 40 s (bands at 37 k-points) on 16 vCPUs (Intel Xeon).", "r²SCAN+U single point with band energies (18 atoms, 32 k-points, bands at 13 k-points, spin-polarised): 48 s on 4 vCPUs (Intel Xeon).", "r²SCAN+U+SOC single point with band energies, 2 runs (18 atoms, 32 k-points): 99 s (bands at 13 k-points) and 5.7 min (with a search for the band edges over many further k-points) on 16 vCPUs (Intel Xeon).", "Together these used 3.5 vCPU-hours."]}}